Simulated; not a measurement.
{"formula": "Mg17Al11Si", "space_group": "Cm", "property": "plasma frequency and Fermi velocity", "method": {"name": "r²SCAN", "program": "The DFT code and BoltzTraP2 26.3.1", "known_error": "In our tests on 28 metals, its plasma frequencies missed the measured ones by 13% in the median and were mostly too high, most of all in the magnets Fe and FeSn, at 1.7 and 2.6 times the measured."}, "notes": ["BoltzTraP2 interpolated the bands from 5711 irreducible k-points. The sums over the Fermi surface are at 300 K, without spin–orbit coupling. The plasma frequency is Drude's, unscreened. All electrons are taken to have one mean free path λ, which isn't calculated. Correlations that make electrons heavier are left out."], "structure": {"cell": {"a": 10.453, "b": 14.781, "c": 9.015, "beta": 125.31}, "sites": [["Mg", "2a", 0, 0, 0], ["Mg", "2a", 0.001, 0, 0.6575], ["Mg", "2a", 0.3149, 0, 0.7123], ["Mg", "2a", 0.3436, 0, 0.3443], ["Mg", "2a", 0.6053, 0, 0.2851], ["Mg", "4b", 0.0145, 0.3016, 0.3158], ["Mg", "4b", 0.0384, 0.3556, 0.998], ["Mg", "4b", 0.1968, 0.1984, 0.6822], ["Mg", "4b", 0.3262, 0.3269, 0.9998], ["Mg", "4b", 0.3416, 0.3431, 0.3958], ["Mg", "4b", 0.4452, 0.1574, 0.6035], ["Al", "2a", 0.6371, 0, 0.8303], ["Al", "4b", 0.0883, 0.092, 0.3632], ["Al", "4b", 0.1819, 0.1832, 0.185], ["Al", "4b", 0.2259, 0.4077, 0.6355], ["Al", "4b", 0.2762, 0.0907, 0.0003], ["Al", "4b", 0.4966, 0.3169, 0.813], ["Si", "2a", 0.8172, 0, 0.1846]], "relaxed_in": "r²SCAN", "starting_structure": "a calculated one from the Materials Project"}, "values": {"plasma_frequency_eV": 3.87, "rms_fermi_velocity_1e5_m_per_s": 6.19, "resistivity_times_mean_free_path_1e-16_ohm_m2": 22.7, "lowest_plasma_frequency_eV": 3.8, "highest_plasma_frequency_eV": 3.93, "resistivity_times_mean_free_path_along_best_axis_1e-16_ohm_m2": 21.7, "resistivity_times_mean_free_path_along_worst_axis_1e-16_ohm_m2": 23.7}, "ground_state": {"method": "r²SCAN", "program": "dft", "energy_above_hull_meV_per_atom": 28, "magnetic_order": "none"}, "notes_on_the_results": {"notes": ["The plasma frequency is 3.93 eV at 13° from a, 3.87 along b and 3.80 at 13° from the normal to the ab plane, with a root mean square of 3.87. On their own k-mesh, these sums have 0.29 states per eV and atom at the Fermi level.", "The resistivity times λ is 21.7 × 10⁻¹⁶ Ω m² at 11° from a, 22.9 along b and 23.7 at 11° from the normal to the ab plane, with a harmonic mean of 22.7."]}, "run_times": {"this_property": ["r²SCAN single point with band energies, 16 runs (29 atoms, 90 k-points): from 31 s (bands at 39 k-points) to 3.8 min (bands at 1,142 k-points) on 16 vCPUs (AMD EPYC), summing to 40 min.", "BoltzTraP2, band interpolation and Boltzmann transport, 5 runs (29 atoms): from 4 s (8 bands, 39 irreducible k-points) to 21 s (9 bands, 2,112 irreducible k-points) on 4 vCPUs (Intel Xeon), summing to 44 s.", "BoltzTraP2, band interpolation and Boltzmann transport (29 atoms, 10 bands, 5,711 irreducible k-points): 79 s on 32 vCPUs (Intel Xeon).", "Together these used 11 vCPU-hours."]}}